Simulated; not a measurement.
{"formula": "V2Ir5Pt", "space_group": "Amm2", "property": "optical response and colour of a metal", "method": {"name": "r²SCAN", "program": "dft", "known_error": "In our tests on 21 metals, its reflectance near 633 nm missed the measured one by 4 percentage points in the median, but by 19 to 28 in copper, TiN and AuAl₂, and in an earlier test by 38 in VN."}, "notes": ["The spectrum is that of independent particles, without local fields or spin–orbit coupling. The free electrons' damping isn't calculated, but taken as 0.1 eV. The transitions between bands are smeared by 0.1 eV, and their lifetimes, which would smooth peaks and dips, are left out.", "A reflectance is a flat surface's at normal incidence, and the colour is that of its mirror reflection in daylight. They and ε are means over polarisations. The film is free-standing and has that mean ε, and the sunlight is AM1.5G. The sphere is far smaller than the wavelength, and a value for a range is a mean over photon energy.", "The lowest plasmon is taken as the first energy at which ε₁ rises through zero with an ε₂ under 2, or under 5 if that zero is sharp."], "values": {"unscreened_plasma_energy_of_free_electrons_eV": 4.24, "least_unscreened_plasma_energy_over_polarisations_eV": 4.07, "polarisation_of_plasmon_and_onset": "along a", "lowest_plasmon_eV": null, "interband_onset_eV": null, "reflectance_percent": {"450 nm": 70, "550 nm": 66, "633 nm": 65, "650 nm": 64}, "permittivity_at_633_nm": {"ε1": 15, "ε2": 53}, "interband_ε2": {"0.5 eV": 59, "0.75 eV": 56, "1 eV": 42, "1.25 eV": 41, "1.5 eV": 47, "2 eV": 53, "3 eV": 33, "5 eV": 10}, "colour_CIELAB": {"L*": 85, "a*": 0, "b*": -3, "C*": 3}, "sunlight_absorbed_by_an_opaque_piece_percent": 35, "daylight_through_a_10_nm_film_percent": 7, "width_of_hyperbolic_range_eV": 0.0, "absorption_of_a_small_sphere_in_water_um2_per_um3": {"400 to 700 nm": 5.6, "700 to 1350 nm": 2.5}, "mean_interband_ε2_from_800_to_2500_nm": 48}, "structure": {"cell": {"a": 4.337, "b": 5.456, "c": 9.394}, "sites": [["V", "2a", 0, 0, 0], ["V", "2b", 0.5, 0, 0.3268], ["Ir", "2a", 0, 0, 0.4947], ["Ir", "4d", 0, 0.2475, 0.2451], ["Ir", "4e", 0.5, 0.2492, 0.0779], ["Pt", "2b", 0.5, 0, 0.8302]], "relaxed_in": "r²SCAN", "starting_structure": "a calculated one from the Open Quantum Materials Database"}, "ground_state": {"method": "r²SCAN", "program": "dft", "energy_above_hull_meV_per_atom": 25, "magnetic_order": "none"}, "notes_on_the_results": {"notes": ["The free electrons' plasma energy is 4.24 eV (4.6 along a, 4.1 along b and 4.1 along c). The plasmon is given for light polarised along a, where the crystal conducts best. That polarisation's ε₁ first rises through zero at 0.72 eV, but with an ε₂ of 38 that is too damped to count as a plasmon. That polarisation has no plasmon up to 24 eV.", "Up to 8 eV, the mean ε₂ of the transitions between bands has a local peak of 53 at 2.0 eV. For light polarised along a, the ε₂ of the transitions between bands is already over 1 at 0.3 eV, the lowest energy that is looked at, so no onset is given.", "At 633 nm, depending on the polarisation, it reflects 69% along a, 62% along b and 63% along c, a contrast of 7 points.", "The absorption of a small sphere of it in water has no strong, clear peak between 0.5 and 5 eV, but rises to 42 μm² per μm³ by 5 eV. The sphere's plasmon needs ε₁ near −3.5 and a small ε₂.", "From 2.08 eV to 2.56 eV, ε₁ is negative for one polarisation and positive for another, and that is the widest of several such stretches. But to count as hyperbolic it has to be larger in size than ε₂ in both, and no such range is 0.05 eV wide. Within that stretch it comes nearest at 2.41 eV, where ε is −7.5 + 51i along a, 7.1 + 48i along b and 5.7 + 49i along c."]}, "run_times": {"this_property": ["r²SCAN single point with independent-particle optics (8 atoms, 576 k-points, 144-point k-mesh for the optics, 141 bands, k·p interpolation between the k-points): 2.2 min on 4 vCPUs (AMD EPYC)."]}}